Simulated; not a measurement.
{"formula": "AgMnO4", "space_group": "P2_1/c", "property": "point defect", "of": {"defect": "interstitial Ag"}, "method": {"name": "r²SCAN supercell at one k-point, searched from several starting structures in PBEsol, corrected for its size, and set against HSE06's band edges", "program": "VASP 6.6.1, with our DFT code for the band edges and the permittivity, and pydefect 0.10.1 for the correction", "known_error": "This sort of defect wasn't checked systematically, but donors' levels deeper than 0.1 eV were 0.4 eV from measured ones on average, and anion vacancies' 0.6 eV; formation energies were 0.5 eV off for Schottky and Frenkel pairs, nearly all in halides, and a like calculation of neutral oxygen vacancies was 0.8 eV off."}, "notes": ["Charges from +3 to −1 were calculated, in a supercell of 96 atoms whose images lie 11.1 Å apart. There, at one mean-value k-point, away from Γ, VASP relaxed eleven defect structures with PBEsol, and then, with r²SCAN, the best at each charge that the defect held. A relaxation stops, often at its first step in the second functional, once it is predicted to gain under 4 meV more in the first or 8 meV in the second, and that gain is counted. One that runs out of steps may have up to 50 meV left. The size correction (after Kumagai and Oba) uses a static permittivity of 9.5 to 12.7 by axis.", "Where Ag has a partly filled d or f shell, its levels are less sure, since r²SCAN misplaces such a shell.", "The remaining notes are on the crystal's structure and ground state.", "r²SCAN puts Cu's and Ag's filled d levels too high, so such a compound's gap is typically 0.8 to 1.5 eV too narrow, and can close."], "caution": "Some of these results are doubtful; see the notes after them.", "structure": {"cell": {"a": 5.568, "b": 8.269, "c": 8.687, "beta": 126.11}, "sites": [["Ag", "4e", 0.0986, 0.0395, 0.343], ["Mn", "4e", 0.3915, 0.6884, 0.6532], ["O", "4e", 0.1973, 0.646, 0.0892], ["O", "4e", 0.23, 0.5612, 0.4826], ["O", "4e", 0.2818, 0.2264, 0.788], ["O", "4e", 0.4212, 0.6152, 0.8369]], "relaxed_in": "r²SCAN", "starting_structure": "a measured one from the Crystallography Open Database"}, "values": {"host_band_gap_eV": 1.44, "stable_charges": [1, 0], "transition_levels": [{"charges": "+1/0", "above_valence_band_eV": 1.26, "below_conduction_band_eV": 0.18, "kind": "probably a shallow donor"}], "formation_energy_with_fermi_level_at_valence_band_top_eV": {"+1": -0.46, "0": 0.81}, "formation_energy_with_fermi_level_in_mid_gap_eV": 0.26, "growth_for_these_energies": {"chemical_potentials_from_elements_at_0_K_eV": {"Ag": -0.33}, "in_equilibrium_with": ["the phases into which the crystal would decompose, in its place", "solid MnO₂ from the Materials Project", "solid Ag₄Mn₃O₈ from the Materials Project"]}, "unpaired_electrons": {"+1": 0, "0": 1}}, "ground_state": {"method": "r²SCAN", "program": "our DFT code", "energy_above_hull_meV_per_atom": 75, "magnetic_order": "none"}, "notes_on_the_results": {"notes": ["Aligned by the mean electrostatic potential, HSE06's valence-band top lies 0.52 eV below r²SCAN's, and its conduction-band bottom 0.21 eV above r²SCAN's, whose gap is 0.71 eV with the supercell's settings. Unless it is said below, a deep level stays put while those edges move, so its depth changes by that edge's shift.", "At a charge of 0 the electron has a wide orbital made of the band's own states, so that electron's energy is counted from the conduction-band bottom, and moves with it from r²SCAN to HSE06.", "At a charge of +1, it has 5 O at 2.20 to 2.59 Å. At a charge of 0, with one unpaired electron and 44% of the atoms' spin on three Mn, it has 5 O at 2.20 to 2.56 Å.", "By these energies the crystal can't form from O₂ at 1000 K and 1 bar (−1.10 eV for O), so, of the growths that its competing phases allow, the one that needs the least of that gas is taken, whether or not it is the best. These energies put the crystal 68 meV per atom above its competing phases of other formulas, so it is taken as level with them, which narrows the chemical potentials' range or fixes them. From its element at 0 K, whatever else that would form, it costs 0.33 eV less.", "The following capture's numbers are only for information, and aren't settled, since a carrier has a wide orbital, which so small a cell confines. At a charge of 0 the defect can capture a hole from the valence-band top, which frees 1.26 eV. The atoms then move, by 0.8 amu^½ Å in mass-weighted distance, and give 0.07 eV to phonons, so the emission peaks at 1.19 eV. Of that relaxation, 0.04 eV is the correction for the cell's size, mostly for the ions' polarisation beyond it. The motion and its forces are only those within the cell. They relax too little within the cell for the phonons' energy to be told from noise, but by a classical estimate the band is 0.14 eV wide at half its height at 300 K. As it came, that energy is 74 meV, for a Huang–Rhys factor of 1.0, which is only for information. The two states' parabolas cross 5.1 eV up, which is the classical barrier to capture without light. Any error in HSE06's gap passes into these energies.", "With the Fermi level less than 0.46 eV above the valence-band top its energy is below zero, so it would form until it had pushed the Fermi level back. No growth is in equilibrium with so unstable a crystal. Its own atoms' chemical potentials are on average 0.07 eV higher than those that are used, and one element's may be many times that, which would shift the formation energies, but not the levels.", "The level (+1/0) is probably shallow, since nearly all of its depth is the correction for the cell's size. Each charge's spin was chosen at a k-point that splits degenerate levels, and in PBEsol unless another came close there, so a higher one may be the true one. Only its likeliest places were calculated, so a lower one may have been missed. Only the nearest neighbours are listed, so longer bonds may be left out.", "Another form of this crystal is 5 meV per atom lower, so this one may be unstable to a distortion that this supercell can't hold."]}, "run_times": {"this_property": ["Our DFT code, r²SCAN single point (24 atoms, 36 k-points): 14 s on 4 vCPUs (Intel Xeon 6975P-C).", "Our DFT code, HSE06 single point with band energies (24 atoms, 54 k-points, bands at 2 k-points): 3.3 min on 16 vCPUs (AMD EPYC).", "Our DFT code, r²SCAN single point with band energies (24 atoms, 60 k-points, bands at 4 k-points): 20 s on 16 vCPUs (Intel Xeon).", "Our DFT code, r²SCAN DFPT Γ-point phonons, permittivity and Born charges with their ground state (24 atoms, 120 k-points, further k-points of its own for the field's response): 10 min on 16 vCPUs (Intel Xeon).", "pydefect, finite-size charge corrections, 16 runs: 2 to 5 s each on 4 vCPUs, summing to 42 s.", "Its runs, timed or not, include those on the perfect crystal, and any on an element, but not those behind its hull of competing phases."]}}